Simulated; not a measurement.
{"formula": "Al2GeO5", "space_group": "Pnnm", "property": "Bader charges", "method": {"name": "r²SCAN, with Bader's analysis of the density", "program": "our DFT code", "known_error": "In our tests on over 100 crystals, our DFT code's and VASP's mean charges of an element differed by 0.01 e in the median, and by about 0.3 e at most, in perchlorates, where our DFT code's match a calculation with all the electrons."}, "notes": ["Sites are numbered by element in the order of the structure's list, and are given only where an element's atoms differ by 0.05 e or more.", "A Bader charge is not an oxidation state: in a salt it's usually smaller, and in an alloy it also counts how the atoms share the space.", "Our own script averages the atoms' charges, and gives any maximum of the density on a bond between two like atoms of a non-metal or metalloid to those atoms.", "The remaining notes are on the crystal's structure and ground state.", "The gap in r²SCAN is typically 20 to 30% too narrow, by our tests."], "caution": "The crystal's structure or ground state is in some doubt; see the notes after the results.", "values": {"mean_charges_e": {"Al": 2.59, "Ge": 2.52, "O": -1.54}, "charges_of_unlike_sites_e": {"O1": -1.7, "O2": -1.5, "O3": -1.51, "O4": -1.5}, "mean_basin_volumes_Å3": {"Al": 3.4, "Ge": 7.4, "O": 14.7}}, "structure": {"cell": {"a": 7.933, "b": 8.048, "c": 5.664}, "sites": [["Al", "4e", 0, 0, 0.2431], ["Al", "4g", 0.1287, 0.3622, 0], ["Ge", "4g", 0.2461, 0.7531, 0], ["O", "4g", 0.0717, 0.1387, 0], ["O", "4g", 0.0973, 0.5969, 0], ["O", "4g", 0.4328, 0.6359, 0], ["O", "8h", 0.2281, 0.8775, 0.2512]], "relaxed_in": "r²SCAN", "starting_structure": "a calculated one from the Alexandria database"}, "ground_state": {"method": "r²SCAN", "program": "our DFT code", "energy_above_hull_meV_per_atom": 22, "magnetic_order": "none"}, "notes_on_the_results": {"notes": ["The basins leave out 3% of the cell, where the density is under 0.001 electrons per bohr³.", "The remaining notes are on the crystal's structure and ground state.", "The crystal lies 22 meV per atom above another structure of this formula, one built by analogy with a form of Al₂SiO₅, in space group P-1."]}, "run_times": {"this_property": ["Our DFT code, r²SCAN single point with Bader charges (32 atoms, 120 k-points): 10 s on 16 vCPUs (AMD EPYC)."]}}